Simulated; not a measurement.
{"formula": "MgSc2Se4", "space_group": "Fd-3m", "property": "Seebeck coefficient against doping and temperature", "of": {"carriers": "electrons"}, "method": {"name": "Boltzmann equation at a constant relaxation time, on r²SCAN's bands with spin–orbit coupling", "program": "The DFT code and BoltzTraP2 26.3.1"}, "notes": ["BoltzTraP2 interpolated the bands from 35 k-points that symmetry leaves distinct, and misses further points near the edges by about 1 meV.", "Each mass is that of one parabolic band with as many electrons and the same conductivity or Seebeck coefficient.", "While one sign of carrier conducts, the coefficient depends on how the relaxation time changes with energy, and not on its length. The second set of values has scattering in proportion to the density of states, which in doped crystals missed measurements by more, nearly always falling short, and sometimes had the wrong sign.", "Doping only moves the Fermi level in the static crystal's bands, which is crude at 10²¹ per cm³. Phonon drag and polarons are left out, and whether the crystal can be so doped or so heated isn't calculated.", "The remaining notes are on the crystal's structure and ground state.", "The gap in r²SCAN is typically 20 to 30% too narrow, by our tests."], "caution": "Some of these results are doubtful; see the notes after them.", "values": {"net_doping_per_cm3": [1e+18, 1e+19, 1e+20, 1e+21], "seebeck_coefficient_microvolt_per_K": {"300 K": [-411, -221, -84, -48], "600 K": [-532, -338, -178, -91], "900 K": [-626, -430, -253, -124]}, "seebeck_coefficient_with_scattering_by_density_of_states_microvolt_per_K": {"300 K": [-351, -165, -30, -17], "600 K": [-444, -249, -79, -26], "900 K": [-510, -314, -133, -36]}, "conductivity_over_relaxation_time_1e18_per_ohm_m_s": {"300 K": [0.049, 0.48, 4.0, 32], "600 K": [0.042, 0.41, 3.7, 31], "900 K": [0.037, 0.36, 3.4, 29]}, "undoped_seebeck_coefficient_microvolt_per_K": {"900 K": -99}, "undoped_seebeck_coefficient_with_scattering_by_density_of_states_microvolt_per_K": {"900 K": -414}, "undoped_conductivity_over_relaxation_time_1e18_per_ohm_m_s": {"900 K": 0.001}, "undoped_carriers_of_each_sign_per_cm3": {"900 K": 1.5e+16}, "fermi_level_above_the_conduction_band_bottom_eV": {"300 K": [-0.06, 0.01, 0.13, 0.35], "600 K": [-0.18, -0.06, 0.09, 0.34], "900 K": [-0.34, -0.16, 0.04, 0.31]}, "conductivity_mass_in_electron_masses": {"300 K": [0.58, 0.59, 0.7, 0.89], "600 K": [0.67, 0.68, 0.75, 0.92], "900 K": [0.77, 0.78, 0.82, 0.98]}, "seebeck_mass_in_electron_masses": {"300 K": [0.53, 0.53, 0.63, 1.6], "600 K": [0.67, 0.69, 0.85, 1.6], "900 K": [0.93, 0.95, 1.1, 1.6]}, "highest_power_factor_over_relaxation_time_1e10_W_per_m_K2_s": {"300 K": 7.6, "600 K": 25, "900 K": 44}, "doping_at_that_power_factor_per_cm3": {"300 K": 8e+20, "600 K": 1e+21, "900 K": 1e+21}, "seebeck_coefficient_at_that_power_factor_microvolt_per_K": {"300 K": -55, "600 K": -91, "900 K": -124}, "with_a_coefficient_of_at_least_100_microvolt_per_K": {"highest_power_factor_over_relaxation_time_1e10_W_per_m_K2_s": {"300 K": 2.8, "600 K": 25}, "doping_at_that_power_factor_per_cm3": {"300 K": 4e+19, "600 K": 8e+20}, "seebeck_coefficient_at_that_power_factor_microvolt_per_K": {"300 K": -124, "600 K": -100}}, "gap_of_these_bands_eV": 1.4}, "structure": {"origin_choice": 2, "cell": {"a": 11.176}, "sites": [["Mg", "8a", 0.125, 0.125, 0.125], ["Sc", "16d", 0.5, 0.5, 0.5], ["Se", "32e", 0.2575, 0.2575, 0.2575]], "relaxed_in": "r²SCAN", "starting_structure": "a calculated one from the Materials Project"}, "ground_state": {"method": "r²SCAN", "program": "dft", "energy_above_hull_meV_per_atom": 0, "magnetic_order": "none"}, "notes_on_the_results": {"notes": ["The bands have a gap of 1.40 eV, against a gap of 1.53 eV without spin–orbit coupling.", "Within 0.3 eV of their bottom, the conduction bands have minima at Γ (one valley) and at Γ (one valley, shared by 2 bands, 0.21 eV higher).", "The undoped values hang on the gap, and the coefficient above all on the assumption that electrons and holes have the same relaxation time. At 900 K they hold only for a perfect crystal, since a real one's defects can outnumber so few carriers. At 300 and 600 K the gap is too wide for the sums to give them.", "The highest power factor is sought among the dopings of 10¹⁷ to 10²¹ per cm³ that give the coefficient the carriers' own sign, and leave the Fermi level within 0.5 eV of the gap. At 600 and 900 K it is still rising at one of those limits. At 300 and 600 K its coefficient is under 100 μV/K in size, so the carriers' own conduction of heat would leave a poor thermoelectric.", "The remaining notes are on the crystal's structure and ground state.", "Learned potentials relaxed some other structures of this formula and put them higher, and DFT didn't calculate them, so one may still be lower."], "on_the_method": {"known_error": "In our only tests with gaps over 1 eV in r²SCAN, on three oxides and TiCoSb, whose gaps reach 2.2 eV, it fell short of all 14 measured coefficients, typically by a third."}}, "run_times": {"this_property": ["r²SCAN+SOC single point with band energies, 3 runs (14 atoms, 3×3×3 k-mesh): from 23 s (bands at 10 k-points) to 2.0 min (bands at 43 k-points) on 4 vCPUs, summing to 3.1 min.", "BoltzTraP2, band interpolation and Boltzmann transport (14 atoms, 11 bands, 35 irreducible k-points): 4 s on 4 vCPUs (AMD EPYC).", "BoltzTraP2, band interpolation and search for valleys (14 atoms, 11 bands, 35 irreducible k-points): 2 s on 4 vCPUs (AMD EPYC).", "Together these used 13 vCPU-minutes."]}}